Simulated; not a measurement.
{"formula": "ReBrCl3", "space_group": "C2/m", "property": "refractive index and optical absorption", "method": {"name": "r²SCAN+rVV10 by independent particles, moved to HSE06's gap, without excitons, local fields, phonons or spin–orbit coupling", "program": "dft", "known_error": "We have no test on magnets, and in our tests on 54 other crystals with direct gaps over 1.2 eV, it missed the refractive index measured below the gap by 3% on average."}, "notes": ["In a magnet one shift for all transitions is crude, and those within an ion's own shell, which colour many such crystals, are missing. Local fields would lower the index and the absorption most for light polarised perpendicular to its chains. If p, d or f levels of Re form a band edge, spin–orbit coupling mixes them, which can brighten a weak or forbidden transition, though not one that parity forbids.", "Spin–orbit coupling, which is left out, may change the gap and this spectrum.", "The onsets share the error of HSE06's gap. In our one test on a magnet of a 4d or 5d metal HSE06's gap was about 2 eV wider than the measured one, and in 44 magnetic insulators of 3d metals it missed by 0.7 eV on average.", "The remaining notes are on the crystal's structure and ground state.", "The crystal's structure is within 0.1 Å of space group Immm.", "Without a U, the gap in r²SCAN+rVV10 of a compound with moments on an open d shell can be several times too narrow.", "With spin–orbit coupling a gap in r²SCAN+rVV10 is usually too narrow, so it needn't be nearer the real one than the gap without.", "The magnetic orders were compared without spin–orbit coupling, which is strong on Re, and can change which is lowest.", "r²SCAN+rVV10 can choose the wrong magnetic order, or give one to a crystal that really has none."], "structure": {"cell": {"a": 12.011, "b": 6.563, "c": 7.945, "beta": 130.86}, "sites": [["Re", "4g", 0, 0.203, 0], ["Br", "4i", 0.3111, 0, 0.8162], ["Cl", "4i", 0.2121, 0, 0.2067], ["Cl", "8j", 0.0035, 0.2352, 0.2915]], "relaxed_in": "r²SCAN+rVV10", "starting_structure": "a calculated one, made by putting other elements into a structure from the Materials Project or the Crystallography Open Database and relaxing it with the learned potential PET-OMat"}, "values": {"refractive_index_at_long_wavelengths": 2.4, "electronic_permittivity": 5.77, "refractive_index_at_589_nm": 2.69, "refractive_index_at_589_nm_by_polarisation": {"perpendicular to the bc plane": 2.34, "along c": 2.7, "along b": 3.0}, "birefringence_at_long_wavelengths": 0.419, "birefringence_at_589_nm": 0.664, "abbe_number": null, "onset_of_direct_absorption_at_1_per_μm_eV": 2.45, "onset_above_band_gap_eV": 0.2, "onset_of_direct_absorption_at_10_per_μm_eV": 2.6, "direct_absorption_at_589_nm_per_μm": 0, "efficiency_of_an_ideal_solar_cell_0.5_μm_thick_by_direct_absorption_percent": 12.6}, "ground_state": {"method": "r²SCAN+rVV10", "program": "dft", "energy_above_hull_meV_per_atom": 4, "magnetic_order": "antiferromagnetic"}, "notes_on_the_results": {"notes": ["Every transition is moved up by 1.06 eV, which makes the least direct gap 2.39 eV, as in HSE06. The band gap in HSE06 is 2.25 eV, and without phonons nothing is absorbed between the two.", "The transition across r²SCAN+rVV10's least direct gap is forbidden or nearly so: its Kane energy 2|p|²/m is under 0.01 eV. The first transition at that point whose mean Kane energy is 1 eV or more lies 1.58 eV higher.", "The polarisations' onsets lie close together: their spread, from where one reaches 1 per μm to where all do, is 0.07 eV.", "Up to 9 eV, the mean ε₂, smoothed by 0.1 eV, has peaks of 6.0 at 2.8 eV, 4.8 at 3.6 eV, 5.4 at 4.8 eV and 7.3 at 6.9 eV.", "The mean index rises by 0.6170 from 656 to 486 nm, for an Abbe number of 2.8, which doesn't count, since the crystal absorbs at or near those wavelengths.", "Sunlight (AM1.5G) offers 9.8 mA/cm² above the band gap of 2.25 eV, of which a film 500 nm thick on a mirror, with no reflection at its front, absorbs 7.0 by direct transitions. With only the radiative loss of a perfect absorber with that gap, a film's efficiency would be 12.6%."]}, "run_times": {"this_property": ["HSE06 single point with band energies (20 atoms, 24 k-points, bands at 4 k-points, spin-polarised): 39 s on 16 vCPUs (AMD EPYC).", "r²SCAN+rVV10 single point with independent-particle optics (20 atoms, 96 k-points, 48-point k-mesh for the optics, 194 bands, k·p interpolation between the k-points, spin-polarised): 87 s on 16 vCPUs (Intel Xeon).", "r²SCAN+rVV10 single point with independent-particle optics (20 atoms, 96 k-points, 1 k-point for the optics, 50 empty bands, spin-polarised): 24 s on 16 vCPUs (AMD EPYC).", "Together these used 40 vCPU-minutes."]}}